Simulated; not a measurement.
{"material": "amorphous Tb₀.₈Sr₀.₂O₁.₄ on 4H-SiC", "family": "amorphous insulators on GaN and silicon carbide", "design": {"channel": "4H-SiC", "host": "Tb", "guest": "Sr", "share": 0.2, "nitrogen": 0}, "what": "one periodic stack of amorphous Tb₀.₈Sr₀.₂O₁.₄ and 4H-SiC(0001), with two interfaces", "formula": "Sr8Tb32C120H24O68Si120", "method": "Quenched from the melt with the learned potential PET-MAD, and partly relaxed in r²SCAN (our DFT code) with the channel's inner planes held. The barriers use this stack's line-up, HSE06 edges for the channel, and dielectric-dependent PBE0 edges for the vibrating glass. The channel is two mirrored halves, whose backs are capped with hydrogen and face each other across a gap.", "check_against_measurements": {"summary": "Barriers for holes were compared with 18 photoemission values from three groups, mostly of simple oxides on GaN. A change of insulator within one group's values was 0.63 eV off, against 1.03 eV for predicting no change, but among the metal oxides alone it was hardly better than predicting no change. Barriers for electrons failed the same check (1.6 eV off, no better than no change), and oxynitrides, the interface's own dipole and the other properties are unchecked.", "properties": {"barrier for holes": {"bar": "missed, with an error in a change of 0.63 eV, where 0.5 was allowed and predicting no change gives 1.03", "least_change_taken_as_resolved": "0.65 eV"}}, "failed": {"barrier for electrons": "an error in a change of 1.63 eV, against a bar of 0.50 and 1.60 for predicting no change"}}, "known_limit": "Against 12 measured cases on GaN and SiC, ten of this method's conduction edges were within about 0.8 eV, as often high as low. MgO's was about 3 eV too low, and that of an oxide of Al and Ti 1.5 eV too high. So a change in the barrier for electrons between insulators was no better than predicting none. Where our DFT code holds a lanthanide's 4f shell in the core, it uses pslibrary's PAW files with an added f projector. That projector was set by agreement with VASP, so a repeat in VASP isn't wholly independent.", "caveats": ["The learned potential treated Tb as Y. DFT has Tb with its 4f shell in the core, so the edges leave out any 4f levels.", "By our own rule, a cell is partly crystallised if its cations' strongest Bragg peak is over half a perfect crystal's. Glassy ones have 0.15 to 0.4 of it, and some lie between.", "The hybrid's gaps of these glasses can miss those of real films by about 2 eV either way. Silica's is 9.9 eV against a measured 8.9 (Afanas'ev and Stesmans, 2000), and MgO's barriers on GaN are 2.3 eV for holes and 0.1 for electrons, against a measured 1.2 and 2.8 (Supardan and colleagues, 2019)."], "quench_ps": 13.8, "partly_crystallised": false, "strongest_bragg_peak_of_the_cations": 0.26, "barriers_ev": {"electrons": 0.758, "holes": 1.275}, "r2scan_gap_at_one_k_point_ev": 1.709, "largest_force_left_ev_angstrom": 0.064, "structure_from_learned_potential": {"lattice_angstrom": [[9.228, 5.328, 0.0], [-9.228, 5.328, 0.0], [0.0, 0.0, 47.033]], "sites_fractional": [["Si", 0.9972, 0.5061, 0.5824], ["Si", 0.1681, 0.8378, 0.5849], ["Si", 0.9997, 0.0033, 0.5848], ["Si", 0.1618, 0.3392, 0.5829], ["Si", 0.3267, 0.6669, 0.5829], ["Si", 0.3319, 0.171, 0.5821], ["Si", 0.4991, 0.5017, 0.5845], ["Si", 0.6601, 0.8315, 0.5846], ["Si", 0.5001, 0.0007, 0.5776], ["Si", 0.6629, 0.3299, 0.5811], ["Si", 0.8337, 0.6705, 0.5849], ["Si", 0.8336, 0.1718, 0.5827], ["C", 0.1647, 0.6714, 0.5692], ["C", 0.3324, 0.003, 0.569], ["C", 0.1634, 0.1699, 0.5698], ["C", 0.3328, 0.5019, 0.5699], ["C", 0.497, 0.8314, 0.569], ["C", 0.4986, 0.3362, 0.569], ["C", 0.6658, 0.6686, 0.5707], ["C", 0.8303, 0.0003, 0.571], ["C", 0.6676, 0.167, 0.5678], ["C", 0.8288, 0.5022, 0.5694], ["C", 0.0004, 0.8367, 0.5708], ["C", 0.9971, 0.3375, 0.5687], ["Si", 0.1661, 0.6676, 0.5294], ["Si", 0.3326, 0.0, 0.5288], ["Si", 0.1656, 0.1671, 0.5296], ["Si", 0.3333, 0.5, 0.5296], ["Si", 0.4997, 0.8325, 0.5288], ["Si", 0.4997, 0.3346, 0.5292], ["Si", 0.6667, 0.6669, 0.53], ["Si", 0.833, 0.9996, 0.53], ["Si", 0.6673, 0.1669, 0.5281], ["Si", 0.8326, 0.5011, 0.5294], ["Si", 0.9999, 0.8336, 0.5301], ["Si", 0.9997, 0.334, 0.5291], ["C", 0.1667, 0.5, 0.5159], ["C", 0.3333, 0.8333, 0.5159], ["C", 0.1667, 1.0, 0.5159], ["C", 0.3333, 0.3333, 0.5159], ["C", 0.5, 0.6667, 0.5159], ["C", 0.5, 0.1667, 0.5159], ["C", 0.6667, 0.5, 0.5159], ["C", 0.8333, 0.8333, 0.5159], ["C", 0.6667, 1.0, 0.5159], ["C", 0.8333, 0.3333, 0.5159], ["C", 0.0, 0.6667, 0.5159], ["C", 0.0, 0.1667, 0.5159], ["Si", 0.1667, 0.5, 0.4756], ["Si", 0.3333, 0.8333, 0.4756], ["Si", 0.1667, 1.0, 0.4756], ["Si", 0.3333, 0.3333, 0.4756], ["Si", 0.5, 0.6667, 0.4756], ["Si", 0.5, 0.1667, 0.4756], ["Si", 0.6667, 0.5, 0.4756], ["Si", 0.8333, 0.8333, 0.4756], ["Si", 0.6667, 1.0, 0.4756], ["Si", 0.8333, 0.3333, 0.4756], ["Si", 0.0, 0.6667, 0.4756], ["Si", 0.0, 0.1667, 0.4756], ["C", 0.1667, 0.6667, 0.4622], ["C", 0.3333, 0.0, 0.4622], ["C", 0.1667, 0.1667, 0.4622], ["C", 0.3333, 0.5, 0.4622], ["C", 0.5, 0.8333, 0.4622], ["C", 0.5, 0.3333, 0.4622], ["C", 0.6667, 0.6667, 0.4622], ["C", 0.8333, 0.0, 0.4622], ["C", 0.6667, 0.1667, 0.4622], ["C", 0.8333, 0.5, 0.4622], ["C", 0.0, 0.8333, 0.4622], ["C", 0.0, 0.3333, 0.4622], ["Si", 0.1667, 0.6667, 0.422], ["Si", 0.3333, 0.0, 0.422], ["Si", 0.1667, 0.1667, 0.422], ["Si", 0.3333, 0.5, 0.422], ["Si", 0.5, 0.8333, 0.422], ["Si", 0.5, 0.3333, 0.422], ["Si", 0.6667, 0.6667, 0.422], ["Si", 0.8333, 0.0, 0.422], ["Si", 0.6667, 0.1667, 0.422], ["Si", 0.8333, 0.5, 0.422], ["Si", 0.0, 0.8333, 0.422], ["Si", 0.0, 0.3333, 0.422], ["C", 1.0, 0.5, 0.4088], ["C", 0.1667, 0.8333, 0.4088], ["C", 0.0, 0.0, 0.4088], ["C", 0.1667, 0.3333, 0.4088], ["C", 0.3333, 0.6667, 0.4088], ["C", 0.3333, 0.1667, 0.4088], ["C", 0.5, 0.5, 0.4088], ["C", 0.6667, 0.8333, 0.4088], ["C", 0.5, 1.0, 0.4088], ["C", 0.6667, 0.3333, 0.4088], ["C", 0.8333, 0.6667, 0.4088], ["C", 0.8333, 0.1667, 0.4088], ["Si", 1.0, 0.5, 0.3685], ["Si", 0.1667, 0.8333, 0.3685], ["Si", 0.0, 0.0, 0.3685], ["Si", 0.1667, 0.3333, 0.3685], ["Si", 0.3333, 0.6667, 0.3685], ["Si", 0.3333, 0.1667, 0.3685], ["Si", 0.5, 0.5, 0.3685], ["Si", 0.6667, 0.8333, 0.3685], ["Si", 0.5, 1.0, 0.3685], ["Si", 0.6667, 0.3333, 0.3685], ["Si", 0.8333, 0.6667, 0.3685], ["Si", 0.8333, 0.1667, 0.3685], ["C", 0.1667, 0.6667, 0.3551], ["C", 0.3333, 0.0, 0.3551], ["C", 0.1667, 0.1667, 0.3551], ["C", 0.3333, 0.5, 0.3551], ["C", 0.5, 0.8333, 0.3551], ["C", 0.5, 0.3333, 0.3551], ["C", 0.6667, 0.6667, 0.3551], ["C", 0.8333, 0.0, 0.3551], ["C", 0.6667, 0.1667, 0.3551], ["C", 0.8333, 0.5, 0.3551], ["C", 0.0, 0.8333, 0.3551], ["C", 0.0, 0.3333, 0.3551], ["H", 0.1667, 0.6667, 0.3324], ["H", 0.3333, 0.0, 0.3324], ["H", 0.1667, 0.1667, 0.3324], ["H", 0.3333, 0.5, 0.3324], ["H", 0.5, 0.8333, 0.3324], ["H", 0.5, 0.3333, 0.3324], ["H", 0.6667, 0.6667, 0.3324], ["H", 0.8333, 0.0, 0.3324], ["H", 0.6667, 0.1667, 0.3324], ["H", 0.8333, 0.5, 0.3324], ["H", 0.0, 0.8333, 0.3324], ["H", 0.0, 0.3333, 0.3324], ["Si", 0.0055, 0.508, 0.9994], ["Si", 0.1715, 0.8372, 0.0033], ["Si", 0.9971, 0.0003, 0.0], ["Si", 0.1639, 0.3296, 0.9999], ["Si", 0.3356, 0.6653, 0.9997], ["Si", 0.335, 0.1681, 0.0005], ["Si", 0.5074, 0.5032, 0.9988], ["Si", 0.6673, 0.8358, 0.9991], ["Si", 0.5001, 0.9992, 0.999], ["Si", 0.6729, 0.3374, 0.9977], ["Si", 0.8355, 0.6696, 0.9985], ["Si", 0.8355, 0.1723, 0.0006], ["C", 0.1719, 0.6695, 0.014], ["C", 0.3372, 0.0031, 0.0142], ["C", 0.1656, 0.1653, 0.0137], ["C", 0.3352, 0.4979, 0.0126], ["C", 0.5004, 0.8331, 0.0132], ["C", 0.5043, 0.3358, 0.0127], ["C", 0.6704, 0.6704, 0.0128], ["C", 0.8327, 0.0019, 0.0137], ["C", 0.6659, 0.1679, 0.0129], ["C", 0.8367, 0.5042, 0.0127], ["C", 0.0009, 0.8349, 0.0133], ["C", 0.0031, 0.3392, 0.0135], ["Si", 0.1676, 0.667, 0.0539], ["Si", 0.3343, 0.0005, 0.0539], ["Si", 0.1663, 0.1665, 0.0535], ["Si", 0.3338, 0.4994, 0.053], ["Si", 0.5003, 0.8334, 0.0532], ["Si", 0.5012, 0.3341, 0.0529], ["Si", 0.6673, 0.6672, 0.053], ["Si", 0.8329, 0.0001, 0.0534], ["Si", 0.6662, 0.167, 0.053], ["Si", 0.8334, 0.5004, 0.0529], ["Si", 0.9999, 0.8334, 0.0536], ["Si", 0.0006, 0.3346, 0.0534], ["C", 0.1667, 0.5, 0.0668], ["C", 0.3333, 0.8333, 0.0668], ["C", 0.1667, 1.0, 0.0668], ["C", 0.3333, 0.3333, 0.0668], ["C", 0.5, 0.6667, 0.0668], ["C", 0.5, 0.1667, 0.0668], ["C", 0.6667, 0.5, 0.0668], ["C", 0.8333, 0.8333, 0.0668], ["C", 0.6667, 1.0, 0.0668], ["C", 0.8333, 0.3333, 0.0668], ["C", 0.0, 0.6667, 0.0668], ["C", 0.0, 0.1667, 0.0668], ["Si", 0.1667, 0.5, 0.1071], ["Si", 0.3333, 0.8333, 0.1071], ["Si", 0.1667, 1.0, 0.1071], ["Si", 0.3333, 0.3333, 0.1071], ["Si", 0.5, 0.6667, 0.1071], ["Si", 0.5, 0.1667, 0.1071], ["Si", 0.6667, 0.5, 0.1071], ["Si", 0.8333, 0.8333, 0.1071], ["Si", 0.6667, 1.0, 0.1071], ["Si", 0.8333, 0.3333, 0.1071], ["Si", 0.0, 0.6667, 0.1071], ["Si", 0.0, 0.1667, 0.1071], ["C", 0.1667, 0.6667, 0.1205], ["C", 0.3333, 0.0, 0.1205], ["C", 0.1667, 0.1667, 0.1205], ["C", 0.3333, 0.5, 0.1205], ["C", 0.5, 0.8333, 0.1205], ["C", 0.5, 0.3333, 0.1205], ["C", 0.6667, 0.6667, 0.1205], ["C", 0.8333, 0.0, 0.1205], ["C", 0.6667, 0.1667, 0.1205], ["C", 0.8333, 0.5, 0.1205], ["C", 0.0, 0.8333, 0.1205], ["C", 0.0, 0.3333, 0.1205], ["Si", 0.1667, 0.6667, 0.1606], ["Si", 0.3333, 0.0, 0.1606], ["Si", 0.1667, 0.1667, 0.1606], ["Si", 0.3333, 0.5, 0.1606], ["Si", 0.5, 0.8333, 0.1606], ["Si", 0.5, 0.3333, 0.1606], ["Si", 0.6667, 0.6667, 0.1606], ["Si", 0.8333, 0.0, 0.1606], ["Si", 0.6667, 0.1667, 0.1606], ["Si", 0.8333, 0.5, 0.1606], ["Si", 0.0, 0.8333, 0.1606], ["Si", 0.0, 0.3333, 0.1606], ["C", 1.0, 0.5, 0.1739], ["C", 0.1667, 0.8333, 0.1739], ["C", 0.0, 0.0, 0.1739], ["C", 0.1667, 0.3333, 0.1739], ["C", 0.3333, 0.6667, 0.1739], ["C", 0.3333, 0.1667, 0.1739], ["C", 0.5, 0.5, 0.1739], ["C", 0.6667, 0.8333, 0.1739], ["C", 0.5, 1.0, 0.1739], ["C", 0.6667, 0.3333, 0.1739], ["C", 0.8333, 0.6667, 0.1739], ["C", 0.8333, 0.1667, 0.1739], ["Si", 1.0, 0.5, 0.2141], ["Si", 0.1667, 0.8333, 0.2141], ["Si", 0.0, 0.0, 0.2141], ["Si", 0.1667, 0.3333, 0.2141], ["Si", 0.3333, 0.6667, 0.2141], ["Si", 0.3333, 0.1667, 0.2141], ["Si", 0.5, 0.5, 0.2141], ["Si", 0.6667, 0.8333, 0.2141], ["Si", 0.5, 1.0, 0.2141], ["Si", 0.6667, 0.3333, 0.2141], ["Si", 0.8333, 0.6667, 0.2141], ["Si", 0.8333, 0.1667, 0.2141], ["C", 0.1667, 0.6667, 0.2275], ["C", 0.3333, 0.0, 0.2275], ["C", 0.1667, 0.1667, 0.2275], ["C", 0.3333, 0.5, 0.2275], ["C", 0.5, 0.8333, 0.2275], ["C", 0.5, 0.3333, 0.2275], ["C", 0.6667, 0.6667, 0.2275], ["C", 0.8333, 0.0, 0.2275], ["C", 0.6667, 0.1667, 0.2275], ["C", 0.8333, 0.5, 0.2275], ["C", 0.0, 0.8333, 0.2275], ["C", 0.0, 0.3333, 0.2275], ["H", 0.1667, 0.6667, 0.2503], ["H", 0.3333, 0.0, 0.2503], ["H", 0.1667, 0.1667, 0.2503], ["H", 0.3333, 0.5, 0.2503], ["H", 0.5, 0.8333, 0.2503], ["H", 0.5, 0.3333, 0.2503], ["H", 0.6667, 0.6667, 0.2503], ["H", 0.8333, 0.0, 0.2503], ["H", 0.6667, 0.1667, 0.2503], ["H", 0.8333, 0.5, 0.2503], ["H", 0.0, 0.8333, 0.2503], ["H", 0.0, 0.3333, 0.2503], ["O", 0.9834, 0.9932, 0.9655], ["Tb", 0.6244, 0.024, 0.877], ["Tb", 0.2858, 0.6814, 0.8721], ["O", 0.6631, 0.0436, 0.677], ["O", 0.6577, 0.7496, 0.7923], ["O", 0.0072, 0.1386, 0.907], ["Tb", 0.009, 0.0647, 0.7047], ["O", 0.0234, 0.5366, 0.9653], ["Tb", 0.3354, 0.4608, 0.9396], ["O", 0.8372, 0.6725, 0.62], ["O", 0.5132, 0.2841, 0.6682], ["O", 0.0977, 0.4952, 0.8543], ["O", 0.947, 0.7453, 0.8148], ["Tb", 0.0228, 0.8438, 0.6521], ["O", 0.9224, 0.5904, 0.907], ["O", 0.9938, 0.4233, 0.7899], ["O", 0.1821, 0.857, 0.6192], ["Tb", 0.2184, 0.2339, 0.6466], ["O", 0.4303, 0.8324, 0.7378], ["O", 0.6721, 0.8623, 0.9053], ["O", 0.334, 0.6544, 0.965], ["O", 0.1727, 0.0544, 0.6758], ["O", 0.6869, 0.3453, 0.9635], ["Tb", 0.6556, 0.2272, 0.6979], ["Sr", 0.8929, 0.365, 0.9293], ["O", 0.9851, 0.4898, 0.735], ["O", 0.6895, 0.173, 0.7418], ["O", 0.7949, 0.0717, 0.8474], ["O", 0.3985, 0.8871, 0.8987], ["O", 0.2295, 0.756, 0.7929], ["Tb", 0.8893, 0.5584, 0.787], ["O", 0.3322, 0.1705, 0.6163], ["Tb", 0.882, 0.8996, 0.7752], ["Sr", 0.6986, 0.6441, 0.9189], ["Tb", 0.2853, 0.0007, 0.8791], ["O", 0.4853, 0.986, 0.9646], ["O", 0.8218, 0.9655, 0.7347], ["Tb", 0.9368, 0.6219, 0.8587], ["O", 0.0, 0.0084, 0.62], ["Sr", 0.4366, 0.0485, 0.6408], ["Tb", 0.9123, 0.2626, 0.7533], ["O", 0.6462, 0.414, 0.7215], ["O", 0.4984, 0.4418, 0.8404], ["O", 0.927, 0.1304, 0.7879], ["Tb", 0.1906, 0.2489, 0.7779], ["O", 0.1655, 0.3299, 0.8195], ["Tb", 0.1882, 0.9186, 0.8108], ["Tb", 0.8833, 0.5875, 0.7145], ["Tb", 0.9397, 0.2817, 0.8274], ["O", 0.6399, 0.8252, 0.6193], ["O", 0.3992, 0.7779, 0.6804], ["Tb", 0.8024, 0.0014, 0.6469], ["O", 0.3738, 0.6073, 0.9063], ["O", 0.1231, 0.017, 0.777], ["O", 0.8472, 0.8712, 0.6763], ["Sr", 0.4967, 0.8806, 0.7876], ["O", 0.9925, 0.5139, 0.6163], ["O", 0.6633, 0.8402, 0.9644], ["O", 0.423, 0.1093, 0.7155], ["O", 0.8444, 0.1847, 0.9667], ["Tb", 0.822, 0.0286, 0.9356], ["O", 0.3449, 0.5272, 0.7735], ["O", 0.1725, 0.7992, 0.8565], ["O", 0.8105, 0.4167, 0.8345], ["O", 0.3233, 0.6698, 0.617], ["O", 0.7062, 0.1355, 0.9151], ["Tb", 0.5195, 0.2106, 0.7596], ["O", 0.5049, 0.5026, 0.6196], ["Tb", 0.4809, 0.8193, 0.9344], ["O", 0.5158, 0.1513, 0.868], ["O", 0.3485, 0.2942, 0.9126], ["Tb", 0.6783, 0.4607, 0.6434], ["Sr", 0.2593, 0.5438, 0.7261], ["O", 0.3226, 0.4315, 0.6741], ["Tb", 0.0408, 0.7294, 0.9413], ["O", 0.8297, 0.4255, 0.6729], ["Sr", 0.2691, 0.3275, 0.8642], ["Tb", 0.1599, 0.1222, 0.9355], ["Tb", 0.3015, 0.8787, 0.7084], ["Tb", 0.4279, 0.3462, 0.7053], ["O", 0.6516, 0.3019, 0.6151], ["O", 0.1556, 0.3135, 0.9652], ["O", 0.7831, 0.7057, 0.868], ["Tb", 0.6149, 0.6678, 0.8362], ["O", 0.8419, 0.6833, 0.7538], ["O", 0.4319, 0.7153, 0.8374], ["O", 0.5275, 0.614, 0.7179], ["O", 0.3309, 0.1589, 0.9665], ["Tb", 0.2273, 0.5602, 0.8067], ["Sr", 0.9364, 0.9722, 0.8664], ["Tb", 0.6094, 0.8532, 0.7117], ["O", 0.8328, 0.1815, 0.6175], ["O", 0.0747, 0.7591, 0.6914], ["Tb", 0.5727, 0.5545, 0.7609], ["O", 0.392, 0.3169, 0.7522], ["O", 0.8466, 0.6835, 0.9638], ["Tb", 0.5738, 0.2942, 0.8298], ["O", 0.1891, 0.0748, 0.848], ["O", 0.6498, 0.413, 0.7858], ["O", 0.5212, 0.5138, 0.9641], ["O", 0.1493, 0.3472, 0.6174], ["Sr", 0.512, 0.1829, 0.9324], ["O", 0.104, 0.2629, 0.7338], ["Tb", 0.971, 0.3645, 0.647], ["O", 0.4503, 0.0923, 0.8004], ["O", 0.1406, 0.93, 0.9162], ["O", 0.9975, 0.1926, 0.6692], ["Tb", 0.4331, 0.6396, 0.6497]]}, "structure_after_r2scan": {"lattice_angstrom": [[9.228, 5.328, 0.0], [-9.228, 5.328, 0.0], [0.0, 0.0, 47.033]], "sites_fractional": [["Si", 0.997, 0.5039, 0.5824], ["Si", 0.1656, 0.8328, 0.5843], ["Si", 0.9996, 0.0004, 0.5846], ["Si", 0.1621, 0.3381, 0.5828], ["Si", 0.326, 0.6649, 0.5833], ["Si", 0.333, 0.1702, 0.5822], ["Si", 0.4983, 0.4995, 0.5842], ["Si", 0.6604, 0.8285, 0.584], ["Si", 0.4995, 0.9993, 0.5733], ["Si", 0.6634, 0.3299, 0.5811], ["Si", 0.8315, 0.666, 0.5846], ["Si", 0.834, 0.1688, 0.5826], ["C", 0.1647, 0.6687, 0.5691], ["C", 0.3319, 0.0006, 0.5692], ["C", 0.164, 0.1685, 0.5701], ["C", 0.3326, 0.5012, 0.5699], ["C", 0.4965, 0.8305, 0.5691], ["C", 0.4987, 0.3346, 0.5689], ["C", 0.665, 0.6662, 0.5703], ["C", 0.8304, 0.9981, 0.5709], ["C", 0.6674, 0.1656, 0.5679], ["C", 0.8292, 0.5, 0.5691], ["C", 0.9992, 0.8337, 0.5707], ["C", 0.9967, 0.3354, 0.5688], ["Si", 0.1657, 0.6666, 0.5294], ["Si", 0.3322, 0.9997, 0.5283], ["Si", 0.1659, 0.1674, 0.5297], ["Si", 0.333, 0.4998, 0.5297], ["Si", 0.4994, 0.8317, 0.5283], ["Si", 0.4997, 0.3348, 0.5292], ["Si", 0.6669, 0.6664, 0.53], ["Si", 0.8334, 0.9992, 0.53], ["Si", 0.6679, 0.1672, 0.5277], ["Si", 0.8326, 0.5009, 0.5294], ["Si", 0.9993, 0.8326, 0.5301], ["Si", 0.9997, 0.3336, 0.5292], ["C", 0.1667, 0.5, 0.5159], ["C", 0.3333, 0.8333, 0.5159], ["C", 0.1667, 1.0, 0.5159], ["C", 0.3333, 0.3333, 0.5159], ["C", 0.5, 0.6667, 0.5159], ["C", 0.5, 0.1667, 0.5159], ["C", 0.6667, 0.5, 0.5159], ["C", 0.8333, 0.8333, 0.5159], ["C", 0.6667, 1.0, 0.5159], ["C", 0.8333, 0.3333, 0.5159], ["C", 0.0, 0.6667, 0.5159], ["C", 0.0, 0.1667, 0.5159], ["Si", 0.1667, 0.5, 0.4756], ["Si", 0.3333, 0.8333, 0.4756], ["Si", 0.1667, 1.0, 0.4756], ["Si", 0.3333, 0.3333, 0.4756], ["Si", 0.5, 0.6667, 0.4756], ["Si", 0.5, 0.1667, 0.4756], ["Si", 0.6667, 0.5, 0.4756], ["Si", 0.8333, 0.8333, 0.4756], ["Si", 0.6667, 1.0, 0.4756], ["Si", 0.8333, 0.3333, 0.4756], ["Si", 0.0, 0.6667, 0.4756], ["Si", 0.0, 0.1667, 0.4756], ["C", 0.1667, 0.6667, 0.4622], ["C", 0.3333, 0.0, 0.4622], ["C", 0.1667, 0.1667, 0.4622], ["C", 0.3333, 0.5, 0.4622], ["C", 0.5, 0.8333, 0.4622], ["C", 0.5, 0.3333, 0.4622], ["C", 0.6667, 0.6667, 0.4622], ["C", 0.8333, 0.0, 0.4622], ["C", 0.6667, 0.1667, 0.4622], ["C", 0.8333, 0.5, 0.4622], ["C", 0.0, 0.8333, 0.4622], ["C", 0.0, 0.3333, 0.4622], ["Si", 0.1667, 0.6667, 0.422], ["Si", 0.3333, 0.0, 0.422], ["Si", 0.1667, 0.1667, 0.422], ["Si", 0.3333, 0.5, 0.422], ["Si", 0.5, 0.8333, 0.422], ["Si", 0.5, 0.3333, 0.422], ["Si", 0.6667, 0.6667, 0.422], ["Si", 0.8333, 0.0, 0.422], ["Si", 0.6667, 0.1667, 0.422], ["Si", 0.8333, 0.5, 0.422], ["Si", 0.0, 0.8333, 0.422], ["Si", 0.0, 0.3333, 0.422], ["C", 1.0, 0.5, 0.4088], ["C", 0.1667, 0.8333, 0.4088], ["C", 0.0, 0.0, 0.4088], ["C", 0.1667, 0.3333, 0.4088], ["C", 0.3333, 0.6667, 0.4088], ["C", 0.3333, 0.1667, 0.4088], ["C", 0.5, 0.5, 0.4088], ["C", 0.6667, 0.8333, 0.4088], ["C", 0.5, 1.0, 0.4088], ["C", 0.6667, 0.3333, 0.4088], ["C", 0.8333, 0.6667, 0.4088], ["C", 0.8333, 0.1667, 0.4088], ["Si", 1.0, 0.5, 0.3685], ["Si", 0.1667, 0.8333, 0.3685], ["Si", 0.0, 0.0, 0.3685], ["Si", 0.1667, 0.3333, 0.3685], ["Si", 0.3333, 0.6667, 0.3685], ["Si", 0.3333, 0.1667, 0.3685], ["Si", 0.5, 0.5, 0.3685], ["Si", 0.6667, 0.8333, 0.3685], ["Si", 0.5, 1.0, 0.3685], ["Si", 0.6667, 0.3333, 0.3685], ["Si", 0.8333, 0.6667, 0.3685], ["Si", 0.8333, 0.1667, 0.3685], ["C", 0.1667, 0.6667, 0.3551], ["C", 0.3333, 0.0, 0.3551], ["C", 0.1667, 0.1667, 0.3551], ["C", 0.3333, 0.5, 0.3551], ["C", 0.5, 0.8333, 0.3551], ["C", 0.5, 0.3333, 0.3551], ["C", 0.6667, 0.6667, 0.3551], ["C", 0.8333, 0.0, 0.3551], ["C", 0.6667, 0.1667, 0.3551], ["C", 0.8333, 0.5, 0.3551], ["C", 0.0, 0.8333, 0.3551], ["C", 0.0, 0.3333, 0.3551], ["H", 0.1667, 0.6667, 0.3324], ["H", 0.3333, 0.0, 0.3324], ["H", 0.1667, 0.1667, 0.3324], ["H", 0.3333, 0.5, 0.3324], ["H", 0.5, 0.8333, 0.3324], ["H", 0.5, 0.3333, 0.3324], ["H", 0.6667, 0.6667, 0.3324], ["H", 0.8333, 0.0, 0.3324], ["H", 0.6667, 0.1667, 0.3324], ["H", 0.8333, 0.5, 0.3324], ["H", 0.0, 0.8333, 0.3324], ["H", 0.0, 0.3333, 0.3324], ["Si", 0.0023, 0.5021, 0.9999], ["Si", 0.1707, 0.8357, 0.009], ["Si", 0.9984, 0.9996, 0.0001], ["Si", 0.1618, 0.3262, 0.9996], ["Si", 0.336, 0.6628, 0.9994], ["Si", 0.3355, 0.169, 0.0008], ["Si", 0.5077, 0.5017, 0.9992], ["Si", 0.6678, 0.8337, 0.9993], ["Si", 0.4995, 0.9952, 0.9988], ["Si", 0.6701, 0.3331, 0.9977], ["Si", 0.8337, 0.665, 0.9983], ["Si", 0.8343, 0.1683, 0.0004], ["C", 0.1708, 0.6674, 0.0136], ["C", 0.3373, 0.0021, 0.0141], ["C", 0.1658, 0.1638, 0.0138], ["C", 0.3341, 0.4956, 0.0123], ["C", 0.5, 0.8305, 0.0131], ["C", 0.5043, 0.3346, 0.013], ["C", 0.671, 0.6688, 0.0128], ["C", 0.8334, 0.9999, 0.0136], ["C", 0.6648, 0.1645, 0.0126], ["C", 0.8348, 0.5005, 0.0126], ["C", 0.0003, 0.8322, 0.0131], ["C", 0.0016, 0.3358, 0.0135], ["Si", 0.1675, 0.6661, 0.0545], ["Si", 0.3351, 0.0012, 0.0545], ["Si", 0.1662, 0.1668, 0.0535], ["Si", 0.3339, 0.4989, 0.0528], ["Si", 0.5007, 0.8329, 0.0531], ["Si", 0.5012, 0.3342, 0.053], ["Si", 0.6672, 0.6665, 0.053], ["Si", 0.833, 0.0002, 0.0533], ["Si", 0.6661, 0.1661, 0.0528], ["Si", 0.8324, 0.4991, 0.0528], ["Si", 0.999, 0.8329, 0.0543], ["Si", 0.9999, 0.3336, 0.0533], ["C", 0.1667, 0.5, 0.0668], ["C", 0.3333, 0.8333, 0.0668], ["C", 0.1667, 1.0, 0.0668], ["C", 0.3333, 0.3333, 0.0668], ["C", 0.5, 0.6667, 0.0668], ["C", 0.5, 0.1667, 0.0668], ["C", 0.6667, 0.5, 0.0668], ["C", 0.8333, 0.8333, 0.0668], ["C", 0.6667, 1.0, 0.0668], ["C", 0.8333, 0.3333, 0.0668], ["C", 0.0, 0.6667, 0.0668], ["C", 0.0, 0.1667, 0.0668], ["Si", 0.1667, 0.5, 0.1071], ["Si", 0.3333, 0.8333, 0.1071], ["Si", 0.1667, 1.0, 0.1071], ["Si", 0.3333, 0.3333, 0.1071], ["Si", 0.5, 0.6667, 0.1071], ["Si", 0.5, 0.1667, 0.1071], ["Si", 0.6667, 0.5, 0.1071], ["Si", 0.8333, 0.8333, 0.1071], ["Si", 0.6667, 1.0, 0.1071], ["Si", 0.8333, 0.3333, 0.1071], ["Si", 0.0, 0.6667, 0.1071], ["Si", 0.0, 0.1667, 0.1071], ["C", 0.1667, 0.6667, 0.1205], ["C", 0.3333, 0.0, 0.1205], ["C", 0.1667, 0.1667, 0.1205], ["C", 0.3333, 0.5, 0.1205], ["C", 0.5, 0.8333, 0.1205], ["C", 0.5, 0.3333, 0.1205], ["C", 0.6667, 0.6667, 0.1205], ["C", 0.8333, 0.0, 0.1205], ["C", 0.6667, 0.1667, 0.1205], ["C", 0.8333, 0.5, 0.1205], ["C", 0.0, 0.8333, 0.1205], ["C", 0.0, 0.3333, 0.1205], ["Si", 0.1667, 0.6667, 0.1606], ["Si", 0.3333, 0.0, 0.1606], ["Si", 0.1667, 0.1667, 0.1606], ["Si", 0.3333, 0.5, 0.1606], ["Si", 0.5, 0.8333, 0.1606], ["Si", 0.5, 0.3333, 0.1606], ["Si", 0.6667, 0.6667, 0.1606], ["Si", 0.8333, 0.0, 0.1606], ["Si", 0.6667, 0.1667, 0.1606], ["Si", 0.8333, 0.5, 0.1606], ["Si", 0.0, 0.8333, 0.1606], ["Si", 0.0, 0.3333, 0.1606], ["C", 1.0, 0.5, 0.1739], ["C", 0.1667, 0.8333, 0.1739], ["C", 0.0, 0.0, 0.1739], ["C", 0.1667, 0.3333, 0.1739], ["C", 0.3333, 0.6667, 0.1739], ["C", 0.3333, 0.1667, 0.1739], ["C", 0.5, 0.5, 0.1739], ["C", 0.6667, 0.8333, 0.1739], ["C", 0.5, 1.0, 0.1739], ["C", 0.6667, 0.3333, 0.1739], ["C", 0.8333, 0.6667, 0.1739], ["C", 0.8333, 0.1667, 0.1739], ["Si", 1.0, 0.5, 0.2141], ["Si", 0.1667, 0.8333, 0.2141], ["Si", 0.0, 0.0, 0.2141], ["Si", 0.1667, 0.3333, 0.2141], ["Si", 0.3333, 0.6667, 0.2141], ["Si", 0.3333, 0.1667, 0.2141], ["Si", 0.5, 0.5, 0.2141], ["Si", 0.6667, 0.8333, 0.2141], ["Si", 0.5, 1.0, 0.2141], ["Si", 0.6667, 0.3333, 0.2141], ["Si", 0.8333, 0.6667, 0.2141], ["Si", 0.8333, 0.1667, 0.2141], ["C", 0.1667, 0.6667, 0.2275], ["C", 0.3333, 0.0, 0.2275], ["C", 0.1667, 0.1667, 0.2275], ["C", 0.3333, 0.5, 0.2275], ["C", 0.5, 0.8333, 0.2275], ["C", 0.5, 0.3333, 0.2275], ["C", 0.6667, 0.6667, 0.2275], ["C", 0.8333, 0.0, 0.2275], ["C", 0.6667, 0.1667, 0.2275], ["C", 0.8333, 0.5, 0.2275], ["C", 0.0, 0.8333, 0.2275], ["C", 0.0, 0.3333, 0.2275], ["H", 0.1667, 0.6667, 0.2503], ["H", 0.3333, 0.0, 0.2503], ["H", 0.1667, 0.1667, 0.2503], ["H", 0.3333, 0.5, 0.2503], ["H", 0.5, 0.8333, 0.2503], ["H", 0.5, 0.3333, 0.2503], ["H", 0.6667, 0.6667, 0.2503], ["H", 0.8333, 0.0, 0.2503], ["H", 0.6667, 0.1667, 0.2503], ["H", 0.8333, 0.5, 0.2503], ["H", 0.0, 0.8333, 0.2503], ["H", 0.0, 0.3333, 0.2503], ["O", 0.9883, 0.9876, 0.9656], ["Tb", 0.6254, 0.006, 0.8768], ["Tb", 0.2838, 0.6535, 0.8712], ["O", 0.6431, 0.0109, 0.6752], ["O", 0.6495, 0.7185, 0.7904], ["O", 0.0073, 0.106, 0.9044], ["Tb", 0.0041, 0.0414, 0.7037], ["O", 0.0229, 0.5292, 0.9658], ["Tb", 0.3355, 0.4494, 0.9402], ["O", 0.8307, 0.662, 0.6196], ["O", 0.5065, 0.2557, 0.667], ["O", 0.0942, 0.4632, 0.8541], ["O", 0.9365, 0.7193, 0.8146], ["Tb", 0.0128, 0.8237, 0.6509], ["O", 0.9258, 0.5835, 0.9071], ["O", 0.9918, 0.3874, 0.7884], ["O", 0.1805, 0.8507, 0.6185], ["Tb", 0.209, 0.2201, 0.6454], ["O", 0.4192, 0.8152, 0.7408], ["O", 0.6776, 0.85, 0.905], ["O", 0.329, 0.6497, 0.9647], ["O", 0.1787, 0.0448, 0.6755], ["O", 0.681, 0.3373, 0.9633], ["Tb", 0.6529, 0.2053, 0.6957], ["Sr", 0.8783, 0.3536, 0.9314], ["O", 0.9702, 0.4643, 0.7353], ["O", 0.6846, 0.1348, 0.738], ["O", 0.782, 0.0352, 0.8447], ["O", 0.4024, 0.8653, 0.896], ["O", 0.1994, 0.7096, 0.7925], ["Tb", 0.9003, 0.535, 0.7847], ["O", 0.3342, 0.1641, 0.6162], ["Tb", 0.875, 0.8703, 0.7742], ["Sr", 0.693, 0.6272, 0.9184], ["Tb", 0.2848, 0.9752, 0.8783], ["O", 0.4776, 0.9768, 0.9646], ["O", 0.822, 0.9496, 0.7343], ["Tb", 0.9317, 0.5955, 0.8574], ["O", 0.0006, 0.0037, 0.6197], ["Sr", 0.4108, 0.0235, 0.6433], ["Tb", 0.9088, 0.2303, 0.7518], ["O", 0.6289, 0.3856, 0.7194], ["O", 0.4926, 0.4087, 0.8365], ["O", 0.9256, 0.1017, 0.7869], ["Tb", 0.1875, 0.2188, 0.7772], ["O", 0.1595, 0.2959, 0.8194], ["Tb", 0.1793, 0.8885, 0.8101], ["Tb", 0.8699, 0.5614, 0.7134], ["Tb", 0.935, 0.251, 0.8267], ["O", 0.6357, 0.8181, 0.6185], ["O", 0.3728, 0.743, 0.6835], ["Tb", 0.7968, 0.9893, 0.6465], ["O", 0.3808, 0.5984, 0.9069], ["O", 0.1188, 0.9835, 0.7746], ["O", 0.8466, 0.8574, 0.6746], ["Sr", 0.4867, 0.8429, 0.7899], ["O", 0.9951, 0.5136, 0.6163], ["O", 0.6649, 0.8373, 0.9646], ["O", 0.4162, 0.0774, 0.7131], ["O", 0.8425, 0.176, 0.9665], ["Tb", 0.8265, 0.0181, 0.9353], ["O", 0.3388, 0.4897, 0.7726], ["O", 0.168, 0.7706, 0.8561], ["O", 0.8115, 0.3894, 0.8333], ["O", 0.3271, 0.6728, 0.6174], ["O", 0.7048, 0.1208, 0.9151], ["Tb", 0.5166, 0.172, 0.7586], ["O", 0.5009, 0.4955, 0.6192], ["Tb", 0.4834, 0.8108, 0.9343], ["O", 0.5133, 0.132, 0.8675], ["O", 0.3533, 0.2882, 0.9124], ["Tb", 0.6648, 0.4487, 0.6444], ["Sr", 0.2661, 0.5204, 0.7252], ["O", 0.3244, 0.4127, 0.6741], ["Tb", 0.0432, 0.7156, 0.9412], ["O", 0.822, 0.4089, 0.6721], ["Sr", 0.2677, 0.2954, 0.8629], ["Tb", 0.1641, 0.1111, 0.9349], ["Tb", 0.28, 0.8446, 0.7109], ["Tb", 0.3993, 0.2858, 0.7044], ["O", 0.6553, 0.302, 0.6148], ["O", 0.1497, 0.3046, 0.9649], ["O", 0.773, 0.6729, 0.8676], ["Tb", 0.6107, 0.6361, 0.8341], ["O", 0.835, 0.655, 0.7529], ["O", 0.4242, 0.6788, 0.8358], ["O", 0.5313, 0.6142, 0.7195], ["O", 0.3357, 0.1624, 0.9669], ["Tb", 0.2217, 0.5238, 0.8061], ["Sr", 0.9247, 0.94, 0.8642], ["Tb", 0.6012, 0.847, 0.7141], ["O", 0.8313, 0.1755, 0.6174], ["O", 0.0582, 0.74, 0.6907], ["Tb", 0.5712, 0.5218, 0.7585], ["O", 0.3889, 0.279, 0.7519], ["O", 0.8504, 0.679, 0.9636], ["Tb", 0.575, 0.2652, 0.8277], ["O", 0.1799, 0.0419, 0.8471], ["O", 0.6576, 0.3752, 0.7829], ["O", 0.524, 0.513, 0.9645], ["O", 0.1503, 0.3473, 0.6173], ["Sr", 0.5061, 0.1695, 0.9321], ["O", 0.1075, 0.2392, 0.7327], ["Tb", 0.9698, 0.3587, 0.6464], ["O", 0.4455, 0.0557, 0.8], ["O", 0.1771, 0.9265, 0.9201], ["O", 0.991, 0.1786, 0.6693], ["Tb", 0.4287, 0.627, 0.6505]]}, "definitions": "The barrier for holes is the channel's valence edge less the insulator's, and that for electrons is the insulator's conduction edge less the channel's. By our own rule, the glass's valence edge passes over one filled level for every 20 anions, which in oxides usually puts it 0.2 to 0.7 eV under the highest, and with nitrogen can put it further. Its conduction edge passes over up to as many empty levels that are spread over fewer than ten atoms.", "run_times": ["r²SCAN and HSE06 on the channel's crystal in our DFT code (8 atoms): 8 s on 16 vCPUs (Intel Xeon).", "melt, quench and vibrations of the glass with PET-MAD, 6 runs (96 atoms): 1,608 to 1,834 s each on 4 vCPUs (AMD EPYC).", "r²SCAN relaxation of the glass in our DFT code, 6 runs (96 atoms): 208 to 1,047 s each on 16 vCPUs (Intel Xeon).", "levels of the glass in our DFT code, once with HSE06 and twice with dielectric-dependent PBE0, 6 runs (96 atoms): 260 to 609 s each on 16 vCPUs (Intel Xeon).", "melt and quench of the insulator on the channel with PET-MAD, 10 runs (276 atoms): 628 to 2,220 s each on 16 vCPUs (AMD EPYC, Intel Xeon).", "r²SCAN relaxation of the stack in our DFT code, 10 runs (372 atoms): 329 to 568 s each on 16 vCPUs (Intel Xeon)."]}